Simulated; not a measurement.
{"formula": "Cd2SnSiP4", "space_group": "I-4", "property": "point defect", "of": {"defect": "Li on Cd's site", "site": ["Cd", "2c", 0, 0.5, 0.25]}, "method": {"name": "DD-RSH-CAM supercell at one k-point, with the atoms held where r²SCAN left them after a search in PBEsol, and corrected for its size", "program": "VASP 6.6.1, with our DFT code for the band gap and the permittivities, and pydefect 0.10.1 for the correction", "known_error": "Four deep acceptors' levels were 0.4 to 1.2 eV deeper than measured."}, "notes": ["Charges from +1 to −1 were calculated, in a supercell of 48 atoms whose images lie 10.7 Å apart. There, at one mean-value k-point, away from Γ, VASP relaxed eleven defect structures with PBEsol, and then, with r²SCAN, the best at each charge that the defect held. A relaxation stops, often at its first step in the second functional, once it is predicted to gain under 4 meV more in the first or 8 meV in the second, and that gain is counted. One that runs out of steps may have up to 50 meV left. The size correction (after Kumagai and Oba) uses a static permittivity of 12.7 to 13.0 by axis. Of two sites it is on the one that is lowest at a charge of −1, by 0.09 eV in PBEsol. Its other charges were started only there, and on another site its levels may differ.", "VASP then ran DD-RSH-CAM on three of the defect's structures and on the perfect cell, with the atoms held. Those are the states that were stable in r²SCAN or might become so, and the hybrid hasn't tested any other charge. The valence-band top is the perfect cell's highest level, moved by r²SCAN's step from its k-point to the true top, and the gap of 2.0 eV is DD-RSH-CAM's by our DFT code. These values leave out spin–orbit coupling, which hardly changes the ground state's gap. DD-RSH-CAM's share of exact exchange falls from 100% at short range to 10% at long range, which is the inverse of the crystal's electronic permittivity, and is half way between at 0.4 Å.", "Only the nearest neighbours are listed, so longer bonds may be left out.", "A shallow level's depth isn't the hybrid's own, since the model takes its mass and permittivity from the study in r²SCAN.", "The remaining notes are on the crystal's structure and ground state.", "The gap in r²SCAN is typically 20 to 30% too narrow, by our tests."], "caution": "Some of these results are doubtful; see the notes after them.", "structure": {"cell": {"a": 5.81, "c": 11.054}, "sites": [["Cd", "2a", 0, 0, 0], ["Cd", "2c", 0, 0.5, 0.25], ["Sn", "2b", 0, 0, 0.5], ["Si", "2d", 0, 0.5, 0.75], ["P", "8g", 0.2231, 0.2709, 0.6338]], "relaxed_in": "r²SCAN", "starting_structure": "a calculated one, made by putting other elements into a structure from the Materials Project or the Crystallography Open Database and relaxing it with the learned potential PET-OMat"}, "values": {"host_band_gap_eV": 1.97, "stable_charges": [0, -1], "transition_levels": [{"charges": "0/-1", "above_valence_band_eV": 0.03, "below_conduction_band_eV": 1.94, "kind": "shallow acceptor"}]}, "ground_state": {"method": "r²SCAN", "program": "our DFT code", "energy_above_hull_meV_per_atom": 4, "magnetic_order": "none"}, "notes_on_the_results": {"notes": ["As the Fermi level rises through the gap, the defect's charge goes from 0 to −1. (0/−1) is shallow: no deeper state of its hole was found, and a hydrogen-like model with a calculated band mass of 0.4 free-electron masses binds it by roughly 0.033 eV. No positive state was found to be stable in the gap (though the crossing (+1/−1) lies only 0.15 eV inside the valence band).", "Counting from the valence-band top, the study from r²SCAN's energies, in HSE06's gap of 2.0 eV, has (0/−1) shallow, about 0.033 eV from the valence-band top by a hydrogen-like model.", "At a charge of −1, it has 4 P at 2.51 Å, where Cd had 4 P at 2.59 Å.", "In DD-RSH-CAM some of the charge is in a band at a charge of 0, so that state is left out.", "These further numbers aren't settled. A state at a charge of 0 isn't counted, since some of the charge is in a band. If it is counted, then by DD-RSH-CAM's own states, at +1, 0 and −1, (0/−1) lies 0.14 eV above the valence-band top. The energy of so spread a hole depends on the cell. At its one k-point, the perfect crystal's highest filled level lies 0.22 eV below the valence-band top, and the hole gains up to 0.18 eV by exchange with itself."]}, "run_times": {"this_property": ["Our DFT code, r²SCAN DFPT permittivity and Born charges with their ground state (8 atoms, 75 k-points, 7×7×7 k-mesh for the density and further k-points of its own for the field's response): 35 s on 16 vCPUs (AMD EPYC).", "Our DFT code, RPA@r²SCAN dielectric matrix at one q-point with its ground state (8 atoms, 4 k-points, 778 empty bands, 150 eV screening cutoff): 14 s on 16 vCPUs (AMD EPYC).", "Our DFT code, DD-RSH-CAM single point (8 atoms, 4×4×4 k-mesh): 31 s on 16 vCPUs (AMD EPYC).", "Our DFT code, DD-RSH-CAM's screened stand-in single point with band energies (8 atoms, 4×4×4 k-mesh, bands at 2 k-points): 54 s on 16 vCPUs (AMD EPYC).", "Our DFT code, r²SCAN single point (8 atoms, 4×4×4 k-mesh): 9 s on 4 vCPUs (AMD EPYC).", "Our DFT code, HSE06 single point with band energies (8 atoms, 4×4×4 k-mesh, bands at 2 k-points): 47 s on 16 vCPUs (AMD EPYC).", "Our DFT code, r²SCAN single point with band energies (8 atoms, 5×5×5 k-mesh, bands at 4 k-points): 9 s on 4 vCPUs (AMD EPYC).", "Our DFT code, r²SCAN DFPT Γ-point phonons, permittivity and Born charges with their ground state (8 atoms, 75 k-points, 7×7×7 k-mesh for the density and further k-points of its own for the field's response): 45 s on 16 vCPUs (AMD EPYC).", "pydefect, finite-size charge corrections, 12 runs: 2 to 3 s each on 4 vCPUs (AMD EPYC), summing to 33 s.", "Its runs, timed or not, include those on the perfect crystal, and the semilocal search for the defect's structures."]}}